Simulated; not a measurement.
{"formula": "Al5P3S3", "space_group": "Pmm2", "property": "relaxed structure and formation energy", "method": {"name": "r²SCAN", "program": "dft", "known_error": "On compounds other than oxides and halides in our tests, it missed measured formation enthalpies by 0.06 eV per atom and volumes by 1.6% on average. Its competing phases and elements may have used one too. Put on one zero, their energies agreed within 0.13 meV per atom in nine of ten, but about one magnetic run in fifty ended in another state."}, "notes": ["A learned potential took the relaxation's first steps, and DFT finished it. No distortion of lower symmetry was looked for, except any that an order of spins or orbitals brings, so the crystal may be unstable against one.", "The hull is built from a list of measured and predicted phases of these elements, in the same method. Most of those were relaxed by a learned potential and then loosely by DFT, which in a few left the potential's cell as it was.", "A label such as Al1 counts that element's sites, in the structure's order.", "The formation energy is relative to fcc Al, black P (measured enthalpies usually start from red P or else from white P, which lies higher) and orthorhombic S₈.", "Our list of phases has no other structure of this formula, so none was compared.", "The gap in r²SCAN is typically 20 to 30% too narrow, by our tests."], "values": {"formation_energy_eV_per_atom": -0.961, "energy_above_hull_meV_per_atom": 11, "cohesive_energy_eV_per_atom": 4.32, "band_gap_eV": 1.99, "gap_is_direct": false, "least_direct_gap_eV": 2.01, "density_g_per_cm3": 2.29, "volume_Å3_per_atom": 21.33, "magnetic_order": "none", "dimensions_of_bonding": 3, "is_polar": true, "nearest_neighbours_Å": {"Al–S": 2.18, "Al–P": 2.35}, "neighbours": {"Al1": "4 P (2 at 2.36 and 2 at 2.37 Å) [AlP₄ tetrahedron]", "Al2": "3 S (1 at 2.18 and 2 at 2.33 Å) and 1 P at 2.38 Å [AlS₃P tetrahedron]", "Al3": "1 S at 2.28 Å and 3 P (2 at 2.35 and 1 at 2.36 Å) [AlSP₃ tetrahedron]", "P1 and P2": "4 Al at 2.35 to 2.38 Å", "S1": "2 Al at 2.18 Å (109° apart)", "S2": "3 Al (1 at 2.28 and 2 at 2.33 Å)"}, "shortest_distances_of_other_pairs_Å": {"Al–Al": 3.56}, "lowest_mixture_of_other_formulas": [{"formula": "AlP", "space_group": "F-43m", "share_of_atoms": 0.545, "formation_energy_eV_per_atom": -0.746, "structure_is_from": "the Materials Project"}, {"formula": "Al2S3", "space_group": "I4_1/amd", "share_of_atoms": 0.455, "formation_energy_eV_per_atom": -1.244, "structure_is_from": "the Materials Project"}], "energy_above_that_mixture_meV_per_atom": 11}, "structure": {"cell": {"a": 3.793, "b": 11.369, "c": 5.44}, "sites": [["Al", "1a", 0, 0, 0], ["Al", "2g", 0, 0.3432, 0.0155], ["Al", "2h", 0.5, 0.171, 0.5041], ["P", "1c", 0.5, 0, 0.2571], ["P", "2g", 0, 0.1739, 0.7588], ["S", "1b", 0, 0.5, 0.7837], ["S", "2h", 0.5, 0.336, 0.2645]], "relaxed_in": "r²SCAN", "before_relaxation": {"source": "a calculated one from the Alexandria database", "space_group": "Pmm2", "cell": {"a": 3.812, "b": 11.432, "c": 5.481}, "sites": [["Al", "1a", 0, 0, 0], ["Al", "2g", 0, 0.3427, 0.0164], ["Al", "2h", 0.5, 0.1704, 0.5043], ["P", "1c", 0.5, 0, 0.2569], ["P", "2g", 0, 0.1737, 0.7589], ["S", "1b", 0, 0.5, 0.7865], ["S", "2h", 0.5, 0.3359, 0.2659]]}}, "notes_on_the_results": {"notes": ["Through its 4 P, Al1 shares corners with 12 Al (Al–P–Al 107 to 110°). Through its 1 P and 3 S, Al2 shares corners with 8 Al (Al–S/P–Al 109 to 111°). Through its 3 P and 1 S, Al3 shares corners with 11 Al (Al–P/S–Al 108 to 111°).", "The relaxed crystal is itself among the listed phases, one built by analogy.", "No moments survive from a start with parallel spins.", "The band gap is indirect, from Γ to the zone-boundary point k = (0.5, 0.5, 0). The least direct gap lies at Γ. Here k is in the reciprocal axes of the conventional cell."]}, "run_times": {"relaxation_and_ground_state": ["The learned potential PET-MAD, first guess at the structure, which DFT may not use (11 atoms): 15 s on 4 vCPUs (AMD EPYC).", "r²SCAN single point, 2 runs (11 atoms): 14 s (40 k-points, spin-polarised) and 16 s (180 k-points) on 4 vCPUs (AMD EPYC).", "r²SCAN relaxation (11 atoms, 40 k-points, 4 steps): 12 s on 4 vCPUs (AMD EPYC).", "r²SCAN single point with band energies, 3 runs (11 atoms, 40 k-points): from 10 s (bands at 6 k-points) to 21 s (bands at 80 k-points) on 4 vCPUs (AMD EPYC), summing to 43 s.", "Together these used 6.7 vCPU-minutes."]}}